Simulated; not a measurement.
{"formula": "CaScNi2P2", "space_group": "P-3m1", "property": "plasma frequency and Fermi velocity", "method": {"name": "r²SCAN", "program": "The DFT code and BoltzTraP2 26.3.1", "known_error": "In our tests on 28 metals, its plasma frequencies missed the measured ones by 13% in the median and were mostly too high, most of all in the magnets Fe and FeSn, at 1.7 and 2.6 times the measured."}, "notes": ["BoltzTraP2 interpolated the bands from 568 irreducible k-points. The sums over the Fermi surface are at 300 K, without spin–orbit coupling. The plasma frequency is Drude's, unscreened. All electrons are taken to have one mean free path λ, which isn't calculated. Correlations that make electrons heavier are left out."], "structure": {"cell": {"a": 3.804, "c": 7.745}, "sites": [["Ca", "1a", 0, 0, 0], ["Sc", "1b", 0, 0, 0.5], ["Ni", "2d", "1/3", "2/3", 0.2747], ["P", "2d", "1/3", "2/3", 0.7311]], "relaxed_in": "r²SCAN", "starting_structure": "a calculated one from the Alexandria database"}, "values": {"plasma_frequency_eV": 3.77, "rms_fermi_velocity_1e5_m_per_s": 5.84, "resistivity_times_mean_free_path_1e-16_ohm_m2": 21.3, "lowest_plasma_frequency_eV": 0.53, "highest_plasma_frequency_eV": 4.6, "resistivity_times_mean_free_path_along_best_axis_1e-16_ohm_m2": 14.4, "resistivity_times_mean_free_path_along_worst_axis_1e-16_ohm_m2": 571}, "ground_state": {"method": "r²SCAN", "program": "dft", "energy_above_hull_meV_per_atom": 7, "magnetic_order": "none"}, "notes_on_the_results": {"notes": ["The plasma frequency is 4.60 eV in the ab plane and 0.53 along c, with a root mean square of 3.77. On their own k-mesh, these sums have 0.26 states per eV and atom at the Fermi level.", "The resistivity times λ is 14.4 × 10⁻¹⁶ Ω m² in the ab plane and 571 along c, with a harmonic mean of 21.3."]}, "run_times": {"this_property": ["r²SCAN single point with band energies, 4 runs (6 atoms, 500 k-points): from 11 s (bands at 100 k-points) to 16 s (bands at 320 k-points) on 4 vCPUs (AMD EPYC), summing to 53 s.", "r²SCAN single point with band energies (6 atoms, 500 k-points, bands at 568 k-points): 8 s on 16 vCPUs (AMD EPYC).", "BoltzTraP2, band interpolation and Boltzmann transport, 3 runs (6 atoms, 5 bands): from 7 s (568 irreducible k-points) to 12 s (261 irreducible k-points) on 4 vCPUs (Intel Xeon), summing to 27 s.", "Together these used 7.5 vCPU-minutes."]}}